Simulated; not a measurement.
{"formula": "La4RuGe", "space_group": "C2/c", "property": "orbital make-up of the electronic states", "method": {"name": "r²SCAN, with Löwdin's projections of the states", "program": "our DFT code", "known_error": "In our tests on 61 crystals, our DFT code and VASP agreed within 0.05 eV on a centre and 1 point on a share nine times in ten, but another choice of orbitals often changes a share by 10 to 60% of itself, and typically moves a centre by 0.1 eV, or by 0.3 for an early metal's d and 0.7 for a metal's p."}, "notes": ["Our DFT code projects the states on free atoms' orbitals, made orthogonal by Löwdin's method, and our own script averages over energy, so counts and shares are approximate.", "A shell's centre is the mean energy of the middle 80% of its filled states, over all its element's atoms, and its marks are the means around their 10% and 90% points. Its count includes its share of the bonds, so a formally empty shell has one too.", "Energies are from the Fermi level, and states are counted down to −12 eV, or −17 for La 5d, Ge 4s and Ge 4p. A shell may have gaps between its marks, so its centre is a mean and needn't be a level. Weight in a distant band can pull a mark far out, and the centre too.", "Densities of states are of both spins, and are converged to about 5%, except beside narrow peaks and in dips. Those at the Fermi level are averaged over about 0.1 eV, so beside a steep edge they take in its tail.", "The rest of the states lies in shells that aren't named, such as most elements' outer s, or in no orbital, as between the atoms. Most metals' empty p shells aren't projected on, so their neighbours' counts and shares take in part of that weight.", "The d shell of La is wide enough to take in part of the neighbours' states, so its weight in the filled states and at the Fermi level can be too high.", "The f shell of La is empty in the free atom, so its count is mixed in from other states, and its weight in the filled states and at the Fermi level depends much on the projection."], "caution": "The crystal's structure or ground state is in some doubt; see the notes after the results.", "values": {"filled_shells": {"La 5d": {"electrons_per_atom": 2.2, "centre_eV": -1.61, "lower_mark_eV": -3.8, "upper_mark_eV": -0.3}, "La 4f": {"electrons_per_atom": 0.2, "centre_eV": -1.41, "lower_mark_eV": -2.7, "upper_mark_eV": -0.2}, "Ru 4d": {"electrons_per_atom": 7.3, "centre_eV": -2.13, "lower_mark_eV": -2.9, "upper_mark_eV": -1.2}, "Ge 4s": {"electrons_per_atom": 1.4, "centre_eV": -7.95, "lower_mark_eV": -8.1, "upper_mark_eV": -7.3}, "Ge 4p": {"electrons_per_atom": 2.9, "centre_eV": -1.79, "lower_mark_eV": -2.8, "upper_mark_eV": -0.8}}, "states_at_the_fermi_level_per_eV_per_atom": 0.7, "mean_states_per_eV_per_atom_in_ranges_from_the_fermi_level": {"−1.5 to 0 eV": 0.83, "−0.3 to 0 eV": 0.8, "0 to 0.3 eV": 0.74, "0 to 1.5 eV": 1.19}, "shares_at_the_fermi_level_percent": {"La 5d": 67, "Ru 4d": 7, "La 4f": 6, "Ge 4p": 5, "Ge 4s": 1, "the rest": 14}, "states_at_the_fermi_level_per_eV_per_atom_of_its_element": {"La 5d": 0.71, "La 4f": 0.068, "Ru 4d": 0.31, "Ge 4s": 0.03, "Ge 4p": 0.2}}, "structure": {"cell": {"a": 9.106, "b": 14.188, "c": 6.461, "beta": 121.23}, "sites": [["La", "8f", 0.1205, 0.1856, 0.0816], ["La", "8f", 0.2203, 0.4371, 0.3189], ["Ru", "4e", 0, 0.0063, 0.25], ["Ge", "4e", 0, 0.6247, 0.25]], "relaxed_in": "r²SCAN", "starting_structure": "a calculated one from the Alexandria database"}, "ground_state": {"method": "r²SCAN", "program": "our DFT code", "energy_above_hull_meV_per_atom": 73, "magnetic_order": "ferromagnetic", "kind_of_order_is_decided_in_this_method": false}, "notes_on_the_results": {"notes": ["Within 1.5 eV of the Fermi level the density of states, per eV and atom and averaged over about 0.1 eV, is highest (1.64) at +1.30 eV. Within 1.5 eV of the Fermi level it is lowest (0.55) at −0.90 eV.", "The remaining notes are on the crystal's structure and ground state.", "The magnetic order is undecided, since a rougher run with opposed spins, which are slight within the atomic spheres, ended near or below parallel spins and wasn't followed up. DFT often gives a metal weak moments that the real one lacks, so this one's may not be real."]}, "run_times": {"this_property": ["Our DFT code, r²SCAN single point with density of states (12 atoms, 6×6×6 k-mesh, 12×12×12 k-mesh for the density of states, spin-polarised): 3.9 min on 16 vCPUs (AMD EPYC)."]}}